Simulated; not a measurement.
{"formula": "Ba3Mg3Ag8", "space_group": "Immm", "property": "electric field gradients and quadrupole couplings", "method": {"name": "r²SCAN", "program": "dft", "known_error": "In our tests on 74 crystals, 83 quadrupole couplings of various elements lay typically 10% from the measured ones, and within 25% four times in five, though small ones can be far off."}, "notes": ["The gradients are for atoms at rest. Vzz is the tensor's principal value of largest size. A coupling is the size of eQVzz/h, for the isotope's tabulated quadrupole moment Q (Stone, IAEA, INDC(NDS)-0833, 2021). A site's number counts its element's sites in the structure's order."], "caution": "Some of these results are doubtful; see the notes after them.", "values": {"sites": {"Ba1": {"Vzz_1e21_V_per_m2": 2.65, "asymmetry": 0.91, "isotope": "137Ba", "quadrupole_coupling_size_MHz": 15.1, "highest_NQR_line_MHz": 8.55}, "Ba2": {"Vzz_1e21_V_per_m2": 4.6, "asymmetry": 0.05, "isotope": "137Ba", "quadrupole_coupling_size_MHz": 26.3, "highest_NQR_line_MHz": 13.1}, "Mg1": {"Vzz_1e21_V_per_m2": 0.58, "asymmetry": 0.41, "Vzz_axis": "along a", "isotope": "25Mg", "quadrupole_coupling_size_MHz": 2.78, "highest_NQR_line_MHz": 0.808}, "Mg2": {"Vzz_1e21_V_per_m2": 0.62, "asymmetry": 0.41, "Vzz_axis": "along b", "isotope": "25Mg", "quadrupole_coupling_size_MHz": 2.97, "highest_NQR_line_MHz": 0.864}, "Ag1": {"Vzz_1e21_V_per_m2": 6.52, "asymmetry": 0.49}, "Ag2": {"Vzz_1e21_V_per_m2": 2.19, "asymmetry": 0.44}}}, "structure": {"cell": {"a": 4.893, "b": 9.975, "c": 14.546}, "sites": [["Ba", "2a", 0, 0, 0], ["Ba", "4i", 0, 0, 0.2908], ["Mg", "2d", 0.5, 0, 0.5], ["Mg", "4h", 0, 0.2007, 0.5], ["Ag", "8l", 0, 0.2861, 0.1285], ["Ag", "8l", 0, 0.3519, 0.3361]], "relaxed_in": "r²SCAN", "starting_structure": "a calculated one from the Alexandria database"}, "ground_state": {"method": "r²SCAN", "program": "dft", "energy_above_hull_meV_per_atom": 53, "magnetic_order": "none"}, "notes_on_the_results": {"notes": ["At Mg1, a coarser mesh of k-points changes the gradient by 13%.", "At Mg2, a coarser mesh of k-points changes the gradient by 13%.", "At Ba1, Ba2, Ag1 and Ag2, a coarser mesh of k-points may change the gradient by up to a quarter, or by 0.04 × 10²¹ V/m² where it is small.", "Where the asymmetry is near 1, Vzz's sign and axis say little."]}, "run_times": {"this_property": ["r²SCAN single point with electric field gradients, 2 runs (14 atoms): 24 s (288 k-points) and 28 s (640 k-points) on 16 vCPUs (Intel Xeon)."]}}